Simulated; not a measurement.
{"formula": "FePSe", "space_group": "P2_1/c", "property": "dielectric response", "method": {"name": "r²SCAN perturbation theory, at 0 K", "program": "dft", "known_error": "In our tests against measurements, in r²SCAN, electronic permittivities over 5, in transition metals' compounds, were typically 16% too high (12 crystals), and static ones from 20 to 40 were 16% off (20, mostly measured at room temperature)."}, "notes": ["The indices and the reflectance, at normal incidence, hold well below the gap and above the vibrations, and the polarisability is by Clausius and Mossotti's relation. A single permittivity is a mean over directions, and the single index and the reflectance follow from the mean electronic permittivity. The principal indices are listed lowest first, and the birefringence is their spread.", "Tensors have x along a and y in the plane of a and b, and a Born tensor is that of the atom at its site's listed position, with a row for each direction of the field.", "The listed frequencies are harmonic, at Γ and transverse, with each degenerate set given once. Stability away from Γ wasn't calculated."], "caution": "Some of these results are doubtful; see the notes after them.", "structure": {"cell": {"a": 5.71, "b": 5.684, "c": 5.768, "beta": 112.29}, "sites": [["Fe", "4e", 0.2356, 0.0077, 0.2131], ["P", "4e", 0.3578, 0.1329, 0.6202], ["Se", "4e", 0.1619, 0.6273, 0.3163]], "relaxed_in": "r²SCAN", "starting_structure": "a calculated one from the Materials Project"}, "values": {"static_permittivity": 32.4, "electronic_permittivity": 22.1, "ionic_permittivity": 10.3, "refractive_index": 4.7, "principal_refractive_indices": [4.641, 4.694, 4.766], "birefringence": 0.126, "reflectance_below_the_gap": 0.421, "electronic_polarisability_Å3_per_formula_unit": 9.05, "static_permittivity_tensor": [[32.7, 0, 1.8], [0, 30.5, 0], [1.8, 0, 33.8]], "electronic_permittivity_tensor": [[22.2, 0, 0.6], [0, 22.0, 0], [0.6, 0, 22.0]], "born_charges_e": [{"site": "Fe", "mean": -5.74, "tensor": [[-5.94, -0.14, -0.33], [0.19, -5.21, -0.3], [-0.13, 0.01, -6.07]]}, {"site": "P", "mean": 3.4, "tensor": [[3.37, 0.19, 0.75], [0.3, 3.11, -0.29], [-0.1, -0.12, 3.73]]}, {"site": "Se", "mean": 2.34, "tensor": [[2.56, 0.27, -0.42], [0.49, 2.1, -0.32], [0.22, -0.3, 2.34]]}], "infrared_active_frequencies_cm-1": [181, 198, 233, 262, 272, 276, 293, 298, 311, 333, 348, 352, 353, 373, 374], "permittivity_that_each_adds": [0.0, 0.09, 0.16, 0.05, 0.83, 0.62, 0.03, 0.89, 0.13, 0.3, 2.62, 0.0, 0.6, 1.64, 2.31], "other_optical_frequencies_cm-1": [145, 148, 184, 185, 215, 230, 280, 280, 287, 302, 308, 321, 331, 339, 348, 354, 355, 368], "highest_polar_longitudinal_frequency_cm-1": 440}, "ground_state": {"method": "r²SCAN", "program": "dft", "energy_above_hull_meV_per_atom": 124, "magnetic_order": "none"}, "notes_on_the_results": {"notes": ["The k-mesh may be coarse for the vibrations. It wasn't refined further, since a small error in their forces would change the static permittivity by under 4%.", "The least direct gap is only 0.67 eV in r²SCAN, whose gaps are usually too narrow, so the electronic permittivity and the figures that grow with it may be too large. In our tests r²SCAN's ε∞ was 7% above measurement in GaAs, but 29% in Cu₂O, whose band edge has d states.", "Of the 10.3 that the ions add to the mean permittivity, 2.62 comes from the vibration at 348 cm⁻¹ (kinetic energy 60% Fe, 24% P and 16% Se), 2.31 from that at 374 cm⁻¹ (72% P and 23% Fe) and 1.64 from that at 373 cm⁻¹ (56% Fe, 33% P and 11% Se). The lowest vibration that adds 0.1 or more is at 233 cm⁻¹ (92% Se), and adds 0.16. The polar vibrations' mean frequency, weighted by what each adds and taken over inverse squares, is 332 cm⁻¹.", "The lowest optical vibration's kinetic energy is 74% Se, 14% Fe and 12% P, and the highest one's 72% P and 23% Fe.", "With so narrow a gap the electronic permittivity can be far off.", "The structure's symmetry forbids piezoelectricity.", "The remaining notes are on the crystal's structure and ground state.", "Another structure of this formula, one from OQMD in space group P2_1/c too but with its atoms arranged differently, lies 121 meV per atom below the crystal.", "In the search of magnetic orders, one start lost its moments as it relaxed, and ended about 121 meV per atom below the ground state that is given, in another structure. So the crystal has a lower form.", "In r²SCAN, a gap as narrow as this crystal's is often half the real one, or less."]}, "run_times": {"this_property": ["r²SCAN DFPT Γ-point phonons, permittivity and Born charges with their ground state (12 atoms, 252 k-points, further k-points of its own for the field's response): 86 s on 16 vCPUs (AMD EPYC)."]}}